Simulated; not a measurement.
{"formula": "In2TiO5", "space_group": "Cmcm", "property": "Seebeck coefficient against doping and temperature", "of": {"carriers": "electrons"}, "method": {"name": "Boltzmann equation at a constant relaxation time, on r²SCAN's bands with spin–orbit coupling", "program": "The DFT code and BoltzTraP2 26.3.1", "known_error": "In our only tests with gaps over 1 eV in r²SCAN, on three oxides and TiCoSb, whose gaps reach 2.2 eV, it fell short of all 14 measured coefficients, typically by a third. Our checks add no k-points between the lines that a note describes, so a value can occasionally be off by several times what they show, above all where many bands cross near an edge, as in a supercell."}, "notes": ["Each mass is that of one parabolic band with as many electrons and the same conductivity or Seebeck coefficient.", "The values without an axis are for grains of all orientations side by side.", "While one sign of carrier conducts, the coefficient depends on how the relaxation time changes with energy, and not on its length. The second set of values has scattering in proportion to the density of states, which in doped crystals missed measurements by more, nearly always falling short, and sometimes had the wrong sign.", "The highest power factor is sought among the dopings of 10¹⁷ to 10²¹ per cm³ that give the coefficient the carriers' own sign, and leave the Fermi level within 0.5 eV of the gap.", "Doping only moves the Fermi level in the static crystal's bands, which is crude at 10²¹ per cm³. Phonon drag and polarons are left out, and whether the crystal can be so doped or so heated isn't calculated.", "The remaining notes are on the crystal's structure and ground state.", "In a wide-gap oxide of Ti, V, Nb, Ta, Mo or W, the gap in r²SCAN is typically 0 to 15% below the measured edge of absorption, by our tests."], "caution": "The crystal's structure or ground state is in some doubt; see the notes after the results.", "values": {"net_doping_per_cm3": [1e+18, 1e+19, 1e+20, 1e+21], "seebeck_coefficient_microvolt_per_K": {"300 K": [-541, -345, -163, -45], "600 K": [-638, -441, -248, -94], "900 K": [-706, -508, -313, -142]}, "seebeck_coefficient_with_scattering_by_density_of_states_microvolt_per_K": {"300 K": [-486, -291, -117, -3], "600 K": [-576, -378, -187, -23], "900 K": [-635, -437, -242, -62]}, "seebeck_coefficient_by_axis_microvolt_per_K": {"a": {"300 K": [-536, -340, -160, -44], "600 K": [-636, -438, -247, -98], "900 K": [-710, -512, -318, -154]}, "b": {"300 K": [-549, -353, -169, -50], "600 K": [-646, -448, -255, -94], "900 K": [-707, -508, -313, -136]}, "c": {"300 K": [-538, -342, -160, -42], "600 K": [-634, -436, -244, -91], "900 K": [-701, -503, -309, -139]}}, "conductivity_over_relaxation_time_1e18_per_ohm_m_s": {"300 K": [0.026, 0.26, 2.6, 20], "600 K": [0.023, 0.23, 2.2, 16], "900 K": [0.017, 0.17, 1.6, 12]}, "conductivity_over_relaxation_time_by_axis_1e18_per_ohm_m_s": {"a": {"300 K": [0.022, 0.22, 2.1, 16], "600 K": [0.019, 0.19, 1.8, 13], "900 K": [0.014, 0.14, 1.3, 10]}, "b": {"300 K": [0.026, 0.26, 2.6, 23], "600 K": [0.024, 0.24, 2.3, 18], "900 K": [0.018, 0.18, 1.7, 13]}, "c": {"300 K": [0.031, 0.31, 3.0, 22], "600 K": [0.026, 0.26, 2.5, 18], "900 K": [0.019, 0.19, 1.8, 14]}}, "fermi_level_above_the_conduction_band_bottom_eV": {"300 K": [-0.1, -0.04, 0.04, 0.21], "600 K": [-0.25, -0.13, -0.01, 0.18], "900 K": [-0.45, -0.27, -0.09, 0.12]}, "conductivity_mass_in_electron_masses": {"300 K": [1.1, 1.1, 1.1, 1.4], "600 K": [1.2, 1.2, 1.3, 1.7], "900 K": [1.7, 1.7, 1.7, 2.3]}, "seebeck_mass_in_electron_masses": {"300 K": [1.4, 1.5, 1.5, 1.5], "600 K": [1.5, 1.5, 1.6, 1.7], "900 K": [1.7, 1.7, 1.7, 1.9]}, "highest_power_factor_over_relaxation_time_1e10_W_per_m_K2_s": {"300 K": 7.0, "600 K": 17, "900 K": 25}, "doping_at_that_power_factor_per_cm3": {"300 K": 2e+20, "600 K": 4e+20, "900 K": 7e+20}, "seebeck_coefficient_at_that_power_factor_microvolt_per_K": {"300 K": -133, "600 K": -152, "900 K": -167}, "gap_of_these_bands_eV": 3.17}, "structure": {"cell": {"a": 3.903, "b": 10.607, "c": 10.314}, "sites": [["In", "8f", 0, 0.1411, 0.0684], ["Ti", "4c", 0, 0.829, 0.25], ["O", "4c", 0, 0.2719, 0.25], ["O", "8f", 0, 0.05, 0.6221], ["O", "8f", 0, 0.2974, 0.5892]], "relaxed_in": "r²SCAN", "starting_structure": "a calculated one from the Open Quantum Materials Database"}, "ground_state": {"method": "r²SCAN", "program": "dft", "energy_above_hull_meV_per_atom": 66, "magnetic_order": "none"}, "notes_on_the_results": {"notes": ["The bands have a gap of 3.17 eV, against a gap of 3.18 eV without spin–orbit coupling.", "Within 0.3 eV of their bottom, the conduction bands have minima at Γ (one valley, shared by 2 bands).", "The sums count the calculated bands' states within 1.2 eV of the band edges, with BoltzTraP2's limit on the Fermi function's argument (fd._FD_XMAX) set to 60. For the second set, our script finds the mean squared velocity at each energy in bins of 0.005 meV, on up to eight randomly shifted k-meshes.", "BoltzTraP2 interpolated the bands from 438 k-points that symmetry leaves distinct, and misses further points near the edges by about 2 meV. The crystal's lattice planes lie up to 10.3 Å apart, so each k-point near a band edge was put on a line of 12 across the zone, at right angles to those planes. As a check, the sums were repeated with lines of half as many, and with a Fourier series that is smoother from one line to the next, each time with other random shifts. That changes the given tables of Seebeck coefficients and conductivities by 4% or less, with a coefficient's size taken as at least 86 μV/K and at most 500.", "The remaining notes are on the crystal's structure and ground state.", "Another structure of this formula, one from the Materials Project in space group Pnma, lies 65 meV per atom below the crystal."]}, "run_times": {"this_property": ["r²SCAN+SOC single point with band energies, 3 runs (16 atoms, 48 k-points): from 13 s (bands at 40 k-points) to 67 s (bands at 138 k-points) on 16 vCPUs, summing to 1.8 min.", "r²SCAN+SOC single point with band energies, 2 runs (16 atoms, 48 k-points): 64 s (bands at 128 k-points) and 2.2 min (bands at 127 k-points) on 16 vCPUs (Intel Xeon).", "BoltzTraP2, band interpolation and Boltzmann transport, 3 runs (16 atoms, 17 bands): from 17 s (438 irreducible k-points) to 25 s (290 irreducible k-points) on 4 vCPUs (AMD EPYC), summing to 66 s.", "BoltzTraP2, band interpolation and search for valleys (16 atoms, 17 bands, 189 irreducible k-points): 4 s on 4 vCPUs (AMD EPYC).", "Together these used 86 vCPU-minutes."]}}